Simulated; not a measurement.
{"step": "CH3CHCH2* → CH2CHCH2* + H*", "covered_by": "O*, 4 in the cell, or 3.7 a nm²", "face": "Ir(211)", "about": "Part of a network of reactions for the thermal atomic layer deposition of Ir on itself. The slab was cut from the crystal at rev-vdW-DF2's lattice (a = 3.859 Å), and is 8.5 Å thick, with its lowest 50% of atoms held. It has (111) terraces three atoms wide, between (100) steps. In rev-vdW-DF2's tests of this slab with Cl, CO and an adatom, a finer k-mesh than the energies' moved an energy of adsorption by up to 0.008 eV (0.4%), a wider cell (where the site was the same) by 0.009 eV (0.5%), and more held layers by 0.02 eV (1.2%), where the percentages are of those energies' mean size.", "method": "Plane-wave PAW DFT in our DFT code. rev-vdW-DF2 made the structures and vibrations, from starts that learned potentials proposed, and r²SCAN+rVV10, optB88-vdW and RPBE are single points on those structures. optB88-vdW is close kin to rev-vdW-DF2, so their agreement shows little. RPBE has no dispersion, so it binds large fragments too weakly, to the slab and to each other. A star marks what is adsorbed. Energies are electronic, with no zero-point energy unless they say so. PET-MAD ran with D3 dispersion. The slab is Ir72, with its lowest 36 atoms held, in a cell of 1.09 nm² by 25 Å, with a dipole correction. Its k-mesh is 2×2 shifted for structures and 3×3 shifted for energies, which are extrapolated from a Gaussian smearing of 0.2 eV. Each energy had a search for lower electronic states. rev-vdW-DF2's also tested for a magnet, and the other methods have spin only where it found one. In a bond or a structure the slab's atoms are marked (s) and the layer's (l), and z is from the slab's highest atom under the layer alone. Atoms count as bonded within 1.22 times the sum of their covalent radii plus 0.1 Å, and hollows of different stacking aren't told apart. Wavenumbers are with the slab held still, so by the reduced mass the stretch of a bond to one of its atoms is too low, by up to about half where that atom is much the lighter. The layer is held still too, so the stretch of a heavy atom's bond to one of its light atoms can be several times too low. The layer's copies are spectators, and whatever the equation names is added to them. Every structure has that same count, which stay whole on the slab but are arranged anew, and its energy is taken against the layer alone, as its own search arranged it, which needn't be the lowest way. What is added can squeeze the spectators into the rest of a small cell, which can cost more than on a wide face at this coverage. Only a metal atom that is added, bare or in a complex, may bond to spectators, and not if one of its ligands is their like. Any other bond to one counts as another species, and so as another step. Whether such a layer would form, or last at a process's temperature, isn't tested here. Each reactant and product is at its lowest found, in a cell of its own with the whole layer.", "the_layer_alone_in_rev-vdW-DF2": {"copies_by_their_bonds": {"O to 2 Ir": 4}}, "search": "The learned potential PET-MAD began 18 scans and 40 guesses with the bonds half made, tried tops in 80 further arrangements of the spectators, and refined the lowest. DFT tried 3 of its lowest paths, and a lower one may exist. Moves between sites, of the spectators too, are taken to be faster than the step.", "known_errors": ["Against 15 barriers of small molecules on Ru, Rh, Ir and NiAl, derived from measurements (three are those of functionals that match molecular beams, one of them RPBE), the mean absolute error was 0.41 eV (46% of the mean size) in rev-vdW-DF2, 0.50 (55%) in r²SCAN+rVV10, 0.35 (39%) in optB88-vdW and 0.16 (18%) in RPBE. On average rev-vdW-DF2 put the 7 from the gas 0.56 eV (77%) too low, the 5 splittings on the surface 0.29 eV (31%) too low and the 3 recombinations 0.28 eV (22%) too high. In rev-vdW-DF2, 29 differences between them of over 0.2 eV (0.87 on average) were 58% off, and 86% had the right sign. So rev-vdW-DF2 missed our pass mark (0.2 eV and 25%, with differences under 50% off and 85% right in sign). RPBE met it. Trends between faces are barely tested. No measured case had a halogen, a precursor or a large ligand, or was on Mo or a silicide.", "That check is of clean faces. Among spectators only two values were checked, water's binding among O on Ru and CO's barrier to burning among O on Rh (with 0.44 of a layer, against the measured 0.5), and the mean absolute error was 0.18 eV (20% of the mean size) in rev-vdW-DF2, 0.33 (37%) in r²SCAN+rVV10, 0.18 (21%) in optB88-vdW and 0.27 (30%) in RPBE. These are too few for a pass.", "A lower arrangement may exist. A fragment that is no step's reactant has seldom had such a start.", "Of 161 random states and tops on covered faces, a search twice as long from another seed found one lower by over 0.1 eV for 29 (18%), by 1.12 eV at most, and only a higher one for 25. It found one for 1 of the 2 that had none.", "In 14 random cases with no spin in the narrower cells, VASP's r²SCAN+rVV10 gave the saddles' heights over their two ends within 0.008 eV of this program's on average (1.0% of their mean size), and 0.04 eV at worst."], "outcome": "The top is a saddle that was converged on DFT's forces, with a negative curvature along its mode. DFT relaxations from its two sides gave the structures before and after it. Those could stop at 0.05 eV/Å, so either may be a shelf and no true minimum.", "top_above_the_reactants_eV": {"covered": {"rev-vdW-DF2": 0.5, "r²SCAN+rVV10": 0.47, "optB88-vdW": 0.6, "RPBE": 0.71, "range": "0.24 eV, 42% of their mean size (0.13 eV without RPBE)"}, "clean": {"rev-vdW-DF2": 0.17, "r²SCAN+rVV10": 0.08, "optB88-vdW": 0.27, "RPBE": 0.24}}, "top_above_the_free_molecule_eV": {"covered": {"rev-vdW-DF2": -0.81, "r²SCAN+rVV10": -1.08, "optB88-vdW": -0.71, "RPBE": 0.24, "range": "1.32 eV, 186% of their mean size (0.37 eV without RPBE)", "signs": "differ, but only by RPBE's"}, "clean": {"rev-vdW-DF2": -1.83, "r²SCAN+rVV10": -2.2, "optB88-vdW": -1.69, "RPBE": -0.85}}, "top_above_the_products_eV": {"covered": {"rev-vdW-DF2": 0.81, "r²SCAN+rVV10": 0.9, "optB88-vdW": 0.85, "RPBE": 0.57, "range": "0.33 eV, 42% of their mean size (0.09 eV without RPBE)"}, "clean": {"rev-vdW-DF2": 0.98, "r²SCAN+rVV10": 1.06, "optB88-vdW": 1.0, "RPBE": 0.96}}, "reaction_energy_eV": {"covered": {"rev-vdW-DF2": -0.31, "r²SCAN+rVV10": -0.43, "optB88-vdW": -0.24, "RPBE": 0.15, "range": "0.58 eV, 205% of their mean size (0.19 eV without RPBE)", "signs": "differ, but only by RPBE's"}, "clean": {"rev-vdW-DF2": -0.81, "r²SCAN+rVV10": -0.98, "optB88-vdW": -0.72, "RPBE": -0.71}}, "rise_of_the_top_from_the_clean_face_eV": {"rev-vdW-DF2": 1.02, "r²SCAN+rVV10": 1.12, "optB88-vdW": 0.98, "RPBE": 1.09, "range": "0.14 eV, 13% of their mean size (0.14 eV without RPBE)", "signs": "agree"}, "rates": {"about": "By transition-state theory, at kT/h over the highest in free energy of the top and the two sides, with no tunnelling, diffusion or count of equivalent paths. Where two fragments meet, a constant is per site, and is to be multiplied by both coverages. The adsorbate's atoms vibrate harmonically on a rigid slab, with imaginary modes and those under 50 cm⁻¹ raised to that, which understates the entropy of what is loosely bound. They leave out the layer's own vibrations and the entropy of its arrangements.", "°C": [200, 300, 400], "forward": {"rev-vdW-DF2_zero_point_change_to_the_top_eV": -0.12, "rev-vdW-DF2_prefactor_over_the_top_at_300_°C_per_s": "1.3e+12", "log10_rate_constant_per_s": {"rev-vdW-DF2": [8.0, 8.7, 9.3], "r²SCAN+rVV10": [8.4, 9.1, 9.5], "optB88-vdW": [6.9, 7.8, 8.5], "RPBE": [5.7, 6.9, 7.7], "range": [2.7, 2.2, 1.8], "range_without_RPBE": [1.5, 1.3, 1.0]}}, "backward": {"rev-vdW-DF2_zero_point_change_to_the_top_eV": -0.02, "rev-vdW-DF2_prefactor_over_the_top_at_300_°C_per_s": "1.1e+13", "log10_rate_constant_per_s": {"rev-vdW-DF2": [4.5, 6.0, 7.1], "r²SCAN+rVV10": [3.6, 5.3, 6.5], "optB88-vdW": [4.1, 5.7, 6.9], "RPBE": [7.1, 8.2, 9.0], "range": [3.5, 2.9, 2.5], "range_without_RPBE": [0.9, 0.7, 0.6]}}, "from_the_gas": {"about": "Of an ideal gas that is trapped at every collision, and then either leaves or takes this step, on 15 sites a nm². It assumes a free way to where the path begins, which may be a ready hole in the layer, so the real chance may be orders of magnitude lower.", "collisions_per_site_and_s_at_10_Pa": [12000.0, 11000.0, 10000.0], "log10_chance_per_collision_if_the_way_in_is_free": {"rev-vdW-DF2": [0.0, 0.0, 0.0], "r²SCAN+rVV10": [0.0, 0.0, 0.0], "optB88-vdW": [0.0, 0.0, -0.1], "RPBE": [-7.3, -6.8, -6.5], "range": [7.3, 6.8, 6.5], "range_without_RPBE": [0.0, 0.0, 0.1]}}}, "in_rev-vdW-DF2": {"apart": {"CH3CHCH2*": "C to 1 Ir (×2)", "CH2CHCH2*": "C to 1 Ir (×3)", "H*": "H to 2 Ir"}, "along_the_path": {"before": {"eV_against_the_top_on_the_structures_mesh": -0.06, "parting_C6–H9_Å": 1.22, "bonded": "C to 1 Ir (×3); H to 1 Ir"}, "top": {"eV_against_the_top_on_the_structures_mesh": 0.0, "parting_C6–H9_Å": 1.5, "bonded": "C to 1 Ir (×3); H to 1 Ir"}, "after": {"eV_against_the_top_on_the_structures_mesh": -0.59, "parting_C6–H9_Å": 2.76, "bonded": "C to 1 Ir (×3); H to 2 Ir"}}, "at_the_top": {"bonds_to_the_slab_Å": {"C1–Ir(s)": [2.15], "C4–Ir(s)": [2.26], "C6–Ir(s)": [2.31], "H9–Ir(s)": [1.67]}, "own_bonds_Å": {"C1–H2": 1.1, "C1–H3": 1.1, "C1–C4": 1.48, "C4–H5": 1.1, "C4–C6": 1.44, "C6–H7": 1.09, "C6–H8": 1.09}, "bader_charge_e": 0.1, "bader_charges_e": {"C1": -0.1, "H2": 0.04, "H3": 0.06, "C4": -0.07, "H5": 0.06, "C6": -0.07, "H7": 0.08, "H8": 0.08, "H9": 0.01}, "work_function_eV": {"the_layer_alone": 6.24, "with_it": 5.41}, "wavenumbers_cm-1": "666i 103 143 150 346 367 397 454 550 729 877 904 938 1023 1030 1113 1169 1200 1357 1413 1432 1916 2971 3009 3017 3042 3096", "to_the_nearest_spectators_Å": ["H8–O(l) 2.95", "H3–O(l) 3.02", "H7–O(l) 3.78"], "structure_Å": "C1 0.00 0.00 1.37; H2 0.90 -0.42 1.84; H3 -0.87 -0.64 1.55; C4 -0.25 1.42 1.70; H5 -1.30 1.70 1.83; C6 0.73 2.33 2.24; H7 0.34 3.15 2.85; H8 1.68 1.92 2.58; H9 1.33 3.30 1.27; Ir(s) 0.28 0.03 -0.76; Ir(s) 0.55 2.63 -0.04; O(l) 3.79 0.26 1.34; O(l) -2.42 -3.23 1.38; O(l) -2.34 5.34 1.32"}}, "doubts": ["The barrier to getting through the layer from the gas has no estimate here, and may be what limits this step."], "run_times": ["a search for a fragment's layers with the learned potential PET-MAD (94 atoms): 4,144 s on 16 vCPUs (AMD EPYC).", "anneals by molecular dynamics, and relaxations with a learned potential, and not DFT (76 atoms): 67 s on one shared H100.", "relaxations with a learned potential, and not DFT (76 atoms): 1 s on one shared H100.", "rev-vdW-DF2 relaxation of a slab in our DFT code, 4 runs (76 atoms): 75 to 136 s each on 16 vCPUs (AMD EPYC).", "rev-vdW-DF2 single point on a slab in our DFT code, with a search for lower electronic states, 3 runs (76 to 85 atoms): 44 to 696 s each on 16 vCPUs (AMD EPYC, Intel Xeon).", "a search for a fragment's poses with the learned potential PET-MAD (81 atoms): 741 s on 16 vCPUs (Intel Xeon).", "a search for a step's saddles with the learned potential PET-MAD, 2 runs (81 to 85 atoms): 821 to 1,557 s each on 16 vCPUs (AMD EPYC).", "a search for a fragment's poses among spectators with the learned potential PET-MAD (85 atoms): 298 s on 16 vCPUs (AMD EPYC).", "rev-vdW-DF2 search for a saddle and its ends in our DFT code, with the learned potential PET-MAD choosing the steps (85 atoms): 1,064 s on 16 vCPUs (AMD EPYC).", "r²SCAN+rVV10 single point on a slab in our DFT code, with a search for lower electronic states, 2 runs (76 to 85 atoms): 178 to 210 s each on 16 vCPUs (AMD EPYC).", "optB88-vdW single point on a slab in our DFT code, with a search for lower electronic states, 2 runs (76 to 85 atoms): 52 to 94 s each on 16 vCPUs (AMD EPYC).", "RPBE single point on a slab in our DFT code, with a search for lower electronic states, 2 runs (76 to 85 atoms): 50 to 162 s each on 16 vCPUs (AMD EPYC, Intel Xeon).", "rev-vdW-DF2 force constants of an adsorbate by finite differences in our DFT code, 2 runs (85 atoms): 529 to 1,051 s each on 16 vCPUs (AMD EPYC, Intel Xeon)."]}